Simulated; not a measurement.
{"material": "amorphous SiO₂/largely crystalline HfO₂ with an oxide layer of Tl", "family": "dipole layers between amorphous silica and largely crystalline hafnia", "design": {"dopant": "Tl", "codopant": null, "share": 50}, "added_cations_1e14_per_cm2": {"Tl": 7.26}, "method": "Learned potentials made this structure. NEP89 quenched the two films, and PET-MAD relaxed them, and then, with every mass set to 25 u, melted the middle of the stack at 5000 K, held it at 3200 K for 4.5 ps, cooled it to 1400 K in 9 ps and then to 100 K, and relaxed it. r²SCAN at 500 eV (PAW, Γ point, dipole correction) then relaxed it for up to 12 steps, towards 0.12 eV/Å. Atoms tagged 0 stayed where the potentials put them, and those tagged 2 moved as one body. The undoped stacks' and crystalline oxides' values were calculated beforehand in the DFT code, with the same PAW files. A threshold shift is the vacuum step of a blank, which is the same stack with a layer of HfO₂, less this stack's.", "check_against_measurements": "This method missed its check: for six elements, differences between mean shifts were 0.32 V off, where 0.25 was allowed and predicting no change gives 0.44. That supports a large change's direction, and not its size. The other quantities are unchecked. No measured shift was compared for Tl.", "limits": "There is no silicon channel, gate metal or fixed charge, and the layer was put at the interface by hand. The potentials have no explicit long-range electrostatics. PET-MAD's energies favour large dipoles more than r²SCAN's do, so it probably exaggerates differences between layers. The slab's free faces can set its gap. The melt's height is fixed by an assumed volume for each oxide, which the added thickness mostly repeats.", "note": "This is one small glass. Its step scatters from glass to glass by 0.6 to 1.2 V, depending on the layer, so only the mean of many is a prediction. A state's shares are as the DFT code divides it among the atoms, and another division would give other shares.", "zero_of_the_shifts": "The blank only adds HfO₂ to HfO₂, which should shift nothing, yet its vacuum step lies 0.26 ± 0.05 V from that of the stack with no layer, for an unknown cause. So the zero of these shifts is unsure by about that much, and those from the blank were mostly more negative than the measured ones.", "threshold_shift_of_all_cells_V": {"mean": -1.111, "standard_error": 0.082, "cells": 122, "mean_from_the_stack_with_no_layer": -0.859}, "r2SCAN": {"vacuum_step_hafnia_less_silica_eV": -0.845, "slab_gap_eV": 3.046, "highest_filled_state_shares": {"O": 0.57, "Si": 0.03, "Hf": 0.0, "Tl": 0.39}, "lowest_empty_state_shares": {"O": 0.28, "Si": 0.02, "Hf": 0.02, "Tl": 0.69}, "threshold_shift_V": -0.326, "largest_force_left_eV_per_angstrom": 0.079, "dopants": {"Tl": {"effective_coordination_number": 2.59, "oxygen_bond_angstrom": 2.539, "share_of_its_oxygens_on_Si": 0.56, "share_of_its_oxygens_on_Hf": 0.56}}, "Si_O_Si_bridges": 44, "oxygens_on_one_Si": 8, "O_O_bonds": 0}, "structure_from_the_learned_potentials": {"cell_angstrom": [10.5, 10.5, 29.0], "elements": "O O O O O Si Si O O O O O O O Si O O Si O O O Si Si Si Si O O Si O O O Si O Si O O O O O O O Si O O O Si O Si O O Si Si O O Si O Si O O Si Si O O O Si O Si O O Si O Si Hf Hf Hf Hf Hf O O O O Hf O O Hf O Hf Hf Hf O O O O Hf O Hf O O O O O O O O O O O O O O O Hf Hf O Hf O Hf O O O Hf O Hf O O O O Hf O Hf O Hf Hf Hf O O O O O O O O O Hf Tl Tl Tl O Tl O Tl Tl Tl Tl O O", "tags": "111011110011111000011110100010110000011011011000010000010010110001100001212121212122212122111222111222212211211212212212111122111111212212212211111111111111", "positions_angstrom": [[2.574, 8.957, 13.381], [2.288, 8.844, 10.728], [2.142, 4.802, 10.03], [6.349, 4.383, 5.691], [7.093, 8.912, 9.31], [1.408, 5.101, 16.389], [1.695, 3.872, 11.322], [5.031, 7.63, 11.376], [3.03, 7.819, 6.044], [0.044, 4.913, 8.422], [10.254, 0.302, 9.882], [8.035, 3.91, 11.928], [8.429, 9.853, 11.53], [5.863, 5.132, 11.428], [2.091, 9.733, 12.115], [4.617, 9.996, 6.212], [5.6, 1.878, 5.698], [1.66, 4.864, 8.478], [2.139, 3.711, 7.446], [2.625, 3.87, 12.586], [7.635, 7.268, 11.332], [6.482, 3.619, 11.455], [2.492, 9.346, 9.192], [7.954, 4.515, 5.956], [6.144, 6.64, 10.855], [3.749, 8.804, 8.393], [10.024, 2.492, 7.377], [2.183, 3.877, 5.825], [6.528, 2.958, 9.94], [4.959, 3.397, 7.771], [0.515, 10.142, 12.284], [9.365, 3.243, 11.342], [3.728, 3.622, 5.395], [8.817, 10.15, 6.092], [9.662, 0.844, 5.36], [1.021, 2.878, 5.23], [1.15, 9.013, 8.39], [5.749, 2.698, 12.524], [6.318, 6.474, 9.224], [2.187, 6.271, 7.883], [0.122, 4.197, 11.736], [2.832, 1.45, 10.388], [5.723, 0.973, 8.17], [9.572, 8.325, 9.779], [2.585, 0.454, 9.167], [6.803, 7.678, 8.243], [1.872, 5.429, 5.416], [10.202, 9.527, 8.874], [5.679, 7.827, 7.074], [2.997, 0.585, 11.776], [5.149, 3.364, 6.143], [10.038, 2.383, 5.749], [9.385, 9.998, 7.593], [8.171, 4.303, 7.571], [5.798, 0.552, 6.588], [4.169, 2.238, 10.022], [9.48, 3.697, 8.319], [8.848, 3.365, 5.21], [9.474, 1.752, 11.986], [4.233, 8.568, 6.878], [8.15, 8.573, 10.53], [9.222, 3.084, 9.758], [7.244, 10.468, 6.208], [8.555, 5.945, 5.439], [9.135, 7.288, 6.158], [1.564, 2.404, 10.598], [5.378, 2.378, 8.953], [8.223, 7.359, 7.517], [0.26, 7.228, 6.336], [1.817, 6.752, 6.372], [8.934, 8.699, 5.357], [9.799, 0.277, 11.437], [0.97, 1.36, 23.354], [5.259, 4.823, 19.624], [3.564, 3.111, 22.269], [10.255, 8.521, 19.617], [8.813, 6.61, 22.246], [1.234, 1.334, 17.993], [2.448, 4.859, 21.974], [9.461, 6.663, 19.968], [7.693, 4.861, 21.962], [2.632, 3.001, 18.366], [4.935, 3.115, 23.743], [7.377, 10.105, 23.779], [6.229, 1.359, 23.366], [8.998, 10.162, 20.126], [3.565, 6.612, 22.267], [7.633, 3.037, 18.48], [8.811, 10.11, 22.245], [2.122, 3.108, 23.79], [9.144, 1.343, 18.028], [1.066, 3.208, 19.664], [2.503, 6.317, 16.238], [6.23, 4.86, 23.363], [10.179, 3.11, 23.721], [0.974, 4.858, 23.356], [3.743, 1.275, 18.168], [6.35, 4.406, 17.901], [3.706, 4.785, 18.28], [4.974, 1.367, 21.784], [4.975, 8.361, 21.782], [7.378, 6.61, 23.777], [2.12, 6.611, 23.783], [3.834, 10.096, 20.143], [7.694, 8.36, 21.958], [10.222, 1.364, 21.764], [3.813, 3.01, 20.115], [9.031, 3.071, 20.119], [10.222, 8.364, 21.766], [6.355, 3.04, 20.038], [0.194, 5.14, 15.358], [6.231, 8.358, 23.361], [0.095, 0.217, 16.735], [7.378, 3.112, 23.779], [0.974, 8.361, 23.354], [6.297, 6.529, 19.687], [3.563, 10.114, 22.266], [4.934, 10.114, 23.738], [3.776, 6.626, 20.11], [2.119, 10.111, 23.787], [2.562, 10.009, 18.518], [1.064, 5.405, 18.057], [5.158, 1.318, 19.7], [6.67, 8.614, 18.007], [10.18, 6.612, 23.72], [4.934, 6.612, 23.742], [6.545, 1.314, 18.062], [5.373, 8.286, 19.627], [1.024, 10.222, 19.865], [2.835, 6.671, 18.269], [1.486, 8.017, 18.854], [10.181, 4.8, 19.486], [8.811, 3.111, 22.246], [10.435, 1.462, 19.672], [2.446, 1.363, 21.971], [10.222, 4.859, 21.768], [9.499, 9.209, 17.756], [2.449, 8.364, 21.973], [4.972, 4.865, 21.783], [3.941, 8.395, 18.092], [10.178, 10.116, 23.72], [7.693, 1.36, 21.968], [2.074, 3.608, 16.468], [7.691, 10.188, 18.504], [3.128, 6.706, 12.236], [3.946, 8.692, 15.345], [4.566, 4.193, 14.096], [1.821, 9.747, 16.608], [10.481, 6.658, 13.55], [10.308, 1.226, 15.156], [7.54, 6.437, 16.969], [8.977, 3.286, 15.154], [5.69, 0.231, 12.486], [2.128, 1.847, 14.484], [6.35, 10.121, 20.028], [9.071, 4.389, 17.945]]}, "structure_after_r2SCAN": {"cell_angstrom": [10.5, 10.5, 29.0], "elements": "O O O O O Si Si O O O O O O O Si O O Si O O O Si Si Si Si O O Si O O O Si O Si O O O O O O O Si O O O Si O Si O O Si Si O O Si O Si O O Si Si O O O Si O Si O O Si O Si Hf Hf Hf Hf Hf O O O O Hf O O Hf O Hf Hf Hf O O O O Hf O Hf O O O O O O O O O O O O O O O Hf Hf O Hf O Hf O O O Hf O Hf O O O O Hf O Hf O Hf Hf Hf O O O O O O O O O Hf Tl Tl Tl O Tl O Tl Tl Tl Tl O O", "tags": "111011110011111000011110100010110000011011011000010000010010110001100001212121212122212122111222111222212211211212212212111122111111212212212211111111111111", "positions_angstrom": [[2.574, 8.965, 13.385], [2.289, 8.841, 10.731], [2.135, 4.802, 10.033], [6.349, 4.383, 5.691], [7.083, 8.914, 9.303], [1.632, 5.131, 16.487], [1.692, 3.862, 11.321], [5.024, 7.633, 11.343], [3.03, 7.819, 6.044], [0.044, 4.913, 8.422], [10.253, 0.302, 9.878], [8.035, 3.923, 11.915], [8.418, 9.86, 11.522], [5.859, 5.134, 11.419], [2.084, 9.733, 12.116], [4.617, 9.996, 6.212], [5.6, 1.878, 5.698], [1.66, 4.864, 8.478], [2.139, 3.711, 7.446], [2.625, 3.842, 12.578], [7.622, 7.273, 11.319], [6.49, 3.624, 11.447], [2.492, 9.346, 9.196], [7.954, 4.515, 5.956], [6.144, 6.639, 10.84], [3.749, 8.804, 8.393], [10.024, 2.492, 7.377], [2.183, 3.877, 5.825], [6.531, 2.956, 9.935], [4.959, 3.397, 7.771], [0.506, 10.131, 12.278], [9.364, 3.244, 11.344], [3.728, 3.622, 5.395], [8.817, 10.15, 6.092], [9.662, 0.844, 5.36], [1.021, 2.878, 5.23], [1.15, 9.013, 8.39], [5.754, 2.71, 12.521], [6.322, 6.467, 9.213], [2.187, 6.271, 7.883], [0.124, 4.186, 11.743], [2.829, 1.45, 10.388], [5.723, 0.973, 8.17], [9.562, 8.329, 9.776], [2.591, 0.45, 9.168], [6.803, 7.678, 8.243], [1.872, 5.429, 5.416], [10.202, 9.527, 8.874], [5.679, 7.827, 7.074], [2.984, 0.586, 11.776], [5.149, 3.364, 6.143], [10.038, 2.383, 5.749], [9.385, 9.998, 7.593], [8.171, 4.303, 7.571], [5.798, 0.552, 6.588], [4.168, 2.236, 10.022], [9.48, 3.697, 8.319], [8.848, 3.365, 5.21], [9.467, 1.751, 11.984], [4.233, 8.568, 6.878], [8.14, 8.579, 10.525], [9.227, 3.084, 9.757], [7.244, 10.468, 6.208], [8.555, 5.945, 5.439], [9.135, 7.288, 6.158], [1.561, 2.404, 10.581], [5.377, 2.377, 8.955], [8.223, 7.359, 7.517], [0.26, 7.228, 6.336], [1.817, 6.752, 6.372], [8.934, 8.699, 5.357], [9.793, 0.277, 11.431], [1.214, 1.366, 23.444], [5.485, 4.84, 19.716], [3.808, 3.116, 22.359], [10.486, 8.525, 19.705], [9.056, 6.616, 22.336], [1.469, 1.326, 18.096], [2.692, 4.865, 22.063], [9.696, 6.667, 20.053], [7.937, 4.867, 22.051], [2.864, 3.0, 18.455], [5.179, 3.12, 23.832], [7.621, 10.11, 23.869], [6.473, 1.365, 23.455], [9.233, 10.17, 20.214], [3.809, 6.618, 22.356], [7.85, 3.042, 18.579], [9.054, 10.116, 22.335], [2.365, 3.114, 23.88], [9.376, 1.345, 18.107], [1.29, 3.225, 19.732], [2.742, 6.334, 16.327], [6.474, 4.866, 23.452], [10.423, 3.116, 23.811], [1.218, 4.864, 23.446], [3.977, 1.281, 18.256], [6.585, 4.421, 18.004], [3.92, 4.792, 18.382], [5.218, 1.372, 21.874], [5.219, 8.366, 21.872], [7.622, 6.616, 23.867], [2.364, 6.616, 23.873], [4.073, 10.094, 20.223], [7.938, 8.366, 22.048], [10.466, 1.37, 21.854], [4.041, 3.01, 20.202], [9.259, 3.078, 20.205], [10.466, 8.37, 21.856], [6.586, 3.053, 20.139], [0.435, 5.188, 15.437], [6.475, 8.364, 23.451], [0.32, 0.231, 16.829], [7.622, 3.117, 23.869], [1.217, 8.367, 23.443], [6.528, 6.544, 19.778], [3.807, 10.119, 22.355], [5.178, 10.119, 23.827], [4.012, 6.639, 20.191], [2.363, 10.117, 23.876], [2.786, 10.015, 18.616], [1.274, 5.452, 18.136], [5.389, 1.329, 19.787], [6.899, 8.626, 18.104], [10.424, 6.617, 23.81], [5.178, 6.618, 23.832], [6.772, 1.325, 18.156], [5.6, 8.302, 19.713], [1.253, 10.233, 19.964], [3.067, 6.692, 18.362], [1.727, 8.033, 18.964], [10.407, 4.807, 19.564], [9.055, 3.117, 22.336], [10.662, 1.47, 19.764], [2.69, 1.368, 22.061], [10.466, 4.864, 21.858], [9.734, 9.212, 17.852], [2.693, 8.37, 22.062], [5.216, 4.871, 21.873], [4.176, 8.402, 18.16], [10.422, 10.122, 23.809], [7.937, 1.366, 22.058], [2.268, 3.623, 16.571], [7.919, 10.196, 18.596], [3.182, 6.734, 12.265], [3.961, 8.589, 15.381], [4.566, 4.278, 14.036], [2.04, 9.751, 16.696], [10.604, 6.701, 13.632], [10.622, 1.274, 15.253], [7.812, 6.459, 17.113], [9.255, 3.348, 15.285], [5.668, 0.295, 12.599], [2.413, 1.797, 14.606], [6.591, 10.137, 20.124], [9.31, 4.373, 18.022]]}, "run_times": ["melt and quench of 2 cells with the learned potential PET-MAD, 64 runs (156 atoms): 1,839 to 5,260 s each on 4 vCPUs (AMD EPYC, Intel Xeon).", "r²SCAN relaxation, 122 runs (156 atoms): 89 to 1,435 s each on 16 vCPUs (AMD EPYC, Intel Xeon).", "HSE06 single point, 4 runs (156 atoms): 441 to 870 s each on 16 vCPUs (AMD EPYC, Intel Xeon)."]}